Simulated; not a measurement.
{"formula": "C4H12GaNO", "space_group": "P2_1/c", "property": "effective masses", "method": {"name": "r²SCAN+rVV10 without spin–orbit coupling or phonons, as the bare bands' conductivity masses, averaged over each edge's carriers at 300 K", "program": "The DFT code and BoltzTraP2 26.3.1"}, "notes": ["A carrier's mass is the harmonic mean over directions.", "The distance to the next band is the least at one k-point, among the states within 0.1 eV of the edge.", "A density-of-states mass gives the effective density of states at 300 K, and can lie under the conductivity mass where a band isn't parabolic.", "Values are capped at 50 mₑ. A heavier mass is only rough, and the interpolation's noise can make it far too light.", "Coordinates of k are in the reciprocal axes of the conventional cell.", "The remaining notes are on the crystal's structure and ground state.", "In a crystal of molecules, the gap in r²SCAN+rVV10 was typically 35 to 45% narrower than by G₀W₀ in our tests."], "caution": "Some of these results are doubtful; see the notes after them.", "values": {"electron_mass_mₑ": 0.77, "electron_masses_by_direction_mₑ": {"along b": 0.58, "at 17° from the normal to the ab plane": 0.71, "at 17° from a": 1.3}, "electron_density_of_states_mass_mₑ": 0.81, "effective_density_of_conduction_states_at_300_K_per_cm3": 1.8e+19, "conduction_bottom_at": "Γ", "distance_to_the_next_conduction_band_eV": 0.63, "hole_mass_mₑ": "over 50", "hole_masses_by_direction_mₑ": {"along b": 49, "along a": "over 50", "normal to the ab plane": "over 50"}, "hole_density_of_states_mass_mₑ": 26, "effective_density_of_valence_states_at_300_K_per_cm3": 3.4e+21, "valence_top_at": "zone-boundary point k = (0.5, 0, 0)", "distance_to_the_next_valence_band_eV": 0.0}, "structure": {"cell": {"a": 6.869, "b": 8.519, "c": 11.316, "beta": 99.59}, "sites": [["N", "4e", 0.0656, 0.1118, 0.382], ["H", "4e", 0.0096, 0.7446, 0.276], ["H", "4e", 0.0529, 0.5393, 0.2907], ["H", "4e", 0.1238, 0.5869, 0.5065], ["H", "4e", 0.1935, 0.1108, 0.2256], ["H", "4e", 0.1688, 0.1581, 0.9122], ["H", "4e", 0.2147, 0.2168, 0.539], ["H", "4e", 0.3473, 0.5965, 0.6098], ["H", "4e", 0.3045, 0.0996, 0.7172], ["H", "4e", 0.3571, 0.1962, 0.4213], ["H", "4e", 0.3439, 0.6441, 0.4574], ["H", "4e", 0.4373, 0.5741, 0.261], ["H", "4e", 0.509, 0.0467, 0.6491], ["Ga", "4e", 0.2082, 0.626, 0.065], ["C", "4e", 0.0487, 0.1284, 0.2516], ["C", "4e", 0.2116, 0.2237, 0.4427], ["C", "4e", 0.2608, 0.6528, 0.5316], ["C", "4e", 0.3814, 0.4991, 0.1842], ["O", "4e", 0.1325, 0.5453, 0.9079]], "relaxed_in": "r²SCAN+rVV10", "starting_structure": "a measured one from the Crystallography Open Database"}, "ground_state": {"method": "r²SCAN+rVV10", "program": "dft", "energy_above_hull_meV_per_atom": 226, "magnetic_order": "none"}, "notes_on_the_results": {"notes": ["Holes, whose edge lies at the zone-boundary point k = (0.5, 0, 0): 49.4 mₑ along b, 62 along a and 430 normal to the ab plane, with a harmonic mean of 78. Their density-of-states mass, with all bands and valleys, is 26.4 mₑ. At the edge's own wavevector, the next band lies 0.02 eV lower. Among the states within 0.1 eV of the edge, that vertical distance falls to zero.", "The remaining notes are on the crystal's structure and ground state.", "Its volume ends 6% smaller than in the measured structure from which it began. The calculation leaves out thermal and zero-point expansion."], "on_the_method": {"known_error": "We have no test on crystals of molecules or on bands as narrow as its holes', whose masses depend strongly on the functional, and whose real carriers often hop as small polarons."}}, "run_times": {"this_property": ["r²SCAN+rVV10 single point with band energies, 7 runs (76 atoms, 16 k-points): from 8 s (bands at 1 k-point) to 2.1 min (bands at 320 k-points) on 16 vCPUs (Intel Xeon), summing to 7.2 min.", "BoltzTraP2, band interpolation and Boltzmann transport (76 atoms, 6 bands, 344 irreducible k-points): 7 s on 4 vCPUs (AMD EPYC).", "Together these used 1.9 vCPU-hours."]}}